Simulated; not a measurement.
{"formula": "Cd2Zn2TeSe3", "space_group": "C2", "property": "surface energy and band edges", "of": {"face": "(3 0 -1)", "termination": "Cd2Zn2TeSe3, with Cd2Zn2TeSe3 at 2.09 Å beneath it as cut"}, "method": {"name": "r²SCAN+rVV10 on a slab, with HSE06 for the band edges that are marked so", "program": "dft", "known_error": "In our tests on ten faces, ionisation energies were on average 0.4 eV off in HSE06 and 0.8 in r²SCAN, and up to 1.1 and 1.7 too low (MgO), and seven faces' affinities 0.3 and 0.4 eV off on average, and up to 0.9 and 1.2; the surface energy is untested."}, "notes": ["The cut breaks 3.9 Zn–Se (2.45 to 2.46 Å), 2.0 Cd–Se (2.66 Å) and 2.0 Cd–Te (2.79 Å) bonds per nm², for the two new faces together.", "The slab is bare and stoichiometric. A learned potential (PET-OMat) chose its cut and starting positions, from which r²SCAN+rVV10 relaxed it, with its middle held. A reconstruction may have been missed.", "The remaining notes are on the crystal's structure and ground state.", "The gap in r²SCAN+rVV10 is typically 20 to 30% too narrow, by our tests.", "With spin–orbit coupling a gap in r²SCAN+rVV10 is usually too narrow, so it needn't be nearer the real one than the gap without."], "values": {"surface_energy_J_per_m2": 0.47, "ionisation_energy_eV": 5.76, "electron_affinity_eV": 4.49, "ionisation_energy_hse06_eV": 6.05, "electron_affinity_hse06_eV": 4.27, "gap_at_face_eV": 1.27, "tensile_surface_stress_averaged_over_directions_N_per_m": 0.3, "outer_atoms_move_out_from_slab_middle_A": {"Se": 0.14, "Cd": -0.5, "Zn": -0.53, "Te": 0.33}}, "structure": {"cell": {"a": 13.194, "b": 6.001, "c": 6.009, "beta": 116.52}, "sites": [["Cd", "4c", 0.1294, 0, 0.869], ["Zn", "4c", 0.1299, 0.5229, 0.3917], ["Te", "2a", 0, 0.2897, 0], ["Se", "2b", 0, 0.7364, 0.5], ["Se", "4c", 0.2499, 0.2645, 0.7224]], "relaxed_in": "r²SCAN+rVV10", "starting_structure": "a calculated one from the Open Quantum Materials Database", "slab": {"atoms": 64, "thickness_A": 16.8, "surface_cell": {"a": 6.0, "b": 16.93, "gamma": 90.0}}}, "ground_state": {"method": "r²SCAN+rVV10", "program": "dft", "energy_above_hull_meV_per_atom": 25, "magnetic_order": "none"}, "notes_on_the_results": {"notes": ["The values leave out spin–orbit coupling, which takes the crystal's gap from 1.27 to 1.13 eV, and can move both band edges."]}, "run_times": {"this_property": ["The learned potential PET-OMat, first guess at the structure, which DFT may not use (8 atoms): 9 s on 4 vCPUs (AMD EPYC).", "The learned potential PET-OMat, screening and relaxations of candidate slabs, 3 runs (at most 128 atoms): from 69 s (1 face) to 4.3 min (15 faces) on 16 vCPUs (AMD EPYC), summing to 6.7 min.", "r²SCAN+rVV10 relaxation in a fixed cell, 8 runs (cell with vacuum): from 24 s (24 atoms, 9 k-points, 4 steps) to 61 s (40 atoms, 9 k-points, 6 steps) on 16 vCPUs (AMD EPYC), summing to 5.1 min.", "r²SCAN+rVV10 single point, 10 runs (cell with vacuum): from 16 s (24 atoms, 9 k-points) to 73 s (64 atoms, 8 k-points) on 16 vCPUs (AMD EPYC), summing to 5.9 min.", "r²SCAN+rVV10 single point, 7 runs: from 11 s (8 atoms, 96 k-points) to 40 s (40 atoms, 2 k-points, cell with vacuum) on 4 vCPUs (AMD EPYC), summing to 2.9 min.", "r²SCAN+rVV10 single point with band energies, 4 runs (cell with vacuum): from 62 s (40 atoms, 9 k-points, bands at 20 k-points) to 2.6 min (64 atoms, 8 k-points, bands at 14 k-points) on 16 vCPUs (AMD EPYC), summing to 7.3 min.", "r²SCAN+rVV10 single point with band energies, 2 runs (8 atoms, bands at 1 k-point): 8 s (32 k-points) and 11 s (75 k-points) on 4 vCPUs (AMD EPYC).", "HSE06 single point (8 atoms, 75 k-points): 14 s on 16 vCPUs (AMD EPYC).", "HSE06 single point, 4 runs (cell with vacuum): from 43 s (24 atoms, 4 k-points) to 3.2 min (40 atoms, 2 k-points) on 16 vCPUs (AMD EPYC), summing to 5.8 min.", "Together these used 8.5 vCPU-hours.", "These runs were for 4 cuts of its faces together."]}}